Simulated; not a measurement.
{"formula": "Zn4AsNCl2", "space_group": "I-4", "property": "spin–orbit splittings at the band edges", "method": {"name": "r²SCAN with spin–orbit coupling", "program": "dft", "known_error": "In our tests on 11 semiconductors with no atom heavier than tellurium, r²SCAN's split-off energies were typically 5% under the measured ones (in Carrier and Wei, arXiv:cond-mat/0403409), while its gaps are usually too narrow, and its spin splittings have had only one test against measurement (Sakano et al., arXiv:1205.3005)."}, "notes": ["The bands, and so the gap, were made self-consistent with spin–orbit coupling, with no atom moved.", "Coordinates of k are in the reciprocal axes of the conventional cell.", "The remaining notes are on the crystal's structure and ground state.", "The gap in r²SCAN is typically 20 to 30% too narrow, by our tests."], "values": {"r²SCAN_gap_without_the_coupling_eV": 1.72, "r²SCAN_gap_with_the_coupling_eV": 1.71, "valence_top_at": "near k = (0.33, 0.33, 0.01)", "conduction_bottom_at": "Γ", "valence_spin_splitting_meV": 28, "conduction_spin_splitting_meV": 0, "conduction_spin_splitting_coefficient_α_eV_Å": "under 0.05"}, "structure": {"cell": {"a": 5.432, "c": 10.736}, "sites": [["Zn", "8g", 0.1698, 0.2851, 0.1378], ["As", "2a", 0, 0, 0], ["N", "2c", 0, 0.5, 0.25], ["Cl", "2b", 0, 0, 0.5], ["Cl", "2d", 0, 0.5, 0.75]], "relaxed_in": "r²SCAN", "starting_structure": "a calculated one from the Open Quantum Materials Database"}, "ground_state": {"method": "r²SCAN", "program": "dft", "energy_above_hull_meV_per_atom": 46, "magnetic_order": "none"}, "notes_on_the_results": {"notes": ["Without the coupling, neither edge is a threefold level that lies clear of the other bands, so no split-off energy is given.", "Spins at the valence edge: the band's two branches lie 28 meV apart. The edge is a valley away from the k-points at which time reversal makes them meet, so it has no linear coefficient. Of such points the band comes nearest to the edge at the zone-boundary point k = (0.5, 0.5, 0), 20 meV lower, near which its branches part by 2αk, with α of 0.09 eV Å along [0 0 1], 0.07 roughly along [1 1 0], and next to nothing at right angles to both.", "Spins at the conduction edge: the band's two branches lie within 1 meV of each other. Near Γ they have no splitting that is linear in k, or one with a coefficient under 0.05 eV Å. The fit gives about 0.009, which is too small to be resolved here."]}, "run_times": {"this_property": ["r²SCAN+SOC single point with band energies (8 atoms, 75 k-points, with a search for the band edges over many further k-points): 24 s on 16 vCPUs (Intel Xeon)."]}}